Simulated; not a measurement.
{"material": "amorphous SiO₂/largely crystalline HfO₂ with an oxide layer of 50% Ta and 50% Tl", "family": "dipole layers between amorphous silica and largely crystalline hafnia", "design": {"dopant": "Tl", "codopant": "Ta", "share": 50}, "added_cations_1e14_per_cm2": {"Ta": 3.63, "Tl": 3.63}, "method": "Learned potentials made this structure. NEP89 quenched the two films, and PET-MAD relaxed them, and then, with every mass set to 25 u, melted the middle of the stack at 5000 K, held it at 3200 K for 4.5 ps, cooled it to 1400 K in 9 ps and then to 100 K, and relaxed it. r²SCAN at 500 eV (PAW, Γ point, dipole correction) then relaxed it for up to 12 steps, towards 0.12 eV/Å. Atoms tagged 0 stayed where the potentials put them, and those tagged 2 moved as one body. The undoped stacks' and crystalline oxides' values were calculated beforehand in the DFT code, with the same PAW files. A threshold shift is the vacuum step of a blank, which is the same stack with a layer of HfO₂, less this stack's.", "check_against_measurements": "This method missed its check: for six elements, differences between mean shifts were 0.32 V off, where 0.25 was allowed and predicting no change gives 0.44. That supports a large change's direction, and not its size. The other quantities are unchecked. No measured shift was compared for Tl.", "limits": "There is no silicon channel, gate metal or fixed charge, and the layer was put at the interface by hand. The potentials have no explicit long-range electrostatics. PET-MAD's energies favour large dipoles more than r²SCAN's do, so it probably exaggerates differences between layers. The slab's free faces can set its gap. The melt's height is fixed by an assumed volume for each oxide, which the added thickness mostly repeats.", "note": "This is one small glass. Its step scatters from glass to glass by 0.6 to 1.2 V, depending on the layer, so only the mean of many is a prediction. A state's shares are as the DFT code divides it among the atoms, and another division would give other shares.", "zero_of_the_shifts": "The blank only adds HfO₂ to HfO₂, which should shift nothing, yet its vacuum step lies 0.26 ± 0.05 V from that of the stack with no layer, for an unknown cause. So the zero of these shifts is unsure by about that much, and those from the blank were mostly more negative than the measured ones.", "threshold_shift_of_all_cells_V": {"mean": -0.627, "standard_error": 0.073, "cells": 128, "mean_from_the_stack_with_no_layer": -0.362}, "r2SCAN": {"vacuum_step_hafnia_less_silica_eV": -0.364, "slab_gap_eV": 3.237, "highest_filled_state_shares": {"Si": 0.02, "O": 0.65, "Hf": 0.01, "Ta": 0.01, "Tl": 0.31}, "lowest_empty_state_shares": {"Si": 0.0, "O": 0.37, "Hf": 0.09, "Ta": 0.48, "Tl": 0.06}, "threshold_shift_V": -1.778, "largest_force_left_eV_per_angstrom": 0.098, "dopants": {"Ta": {"effective_coordination_number": 5.23, "oxygen_bond_angstrom": 1.951, "share_of_its_oxygens_on_Si": 0.14, "share_of_its_oxygens_on_Hf": 0.76}, "Tl": {"effective_coordination_number": 3.25, "oxygen_bond_angstrom": 2.63, "share_of_its_oxygens_on_Si": 0.64, "share_of_its_oxygens_on_Hf": 0.45}}, "Si_O_Si_bridges": 43, "oxygens_on_one_Si": 11, "O_O_bonds": 0}, "structure_from_the_learned_potentials": {"cell_angstrom": [10.5, 10.5, 30.0], "elements": "Si Si O O O Si O Si Si O O Si O O Si O O O O O O Si O O Si Si Si Si O O O Si O O O O Si O Si O O O O O Si O O O Si O O Si O Si O O Si O O O Si O Si O O O O O Si O Si O Hf O Hf O O O O O O O O O Hf Hf Hf Hf O O O O O O O Hf Hf Hf O O O O O Hf Hf O O O O Hf O Hf O O O Hf O Hf Hf O Hf O O Hf O O O O Hf Hf Hf O Hf O O O O O Hf O Hf O O O O O O O Ta O O O O O O O O Tl Tl Ta Ta Tl Ta Tl", "tags": "11010011101110000100101101000010011000100000001101111100010111110011101111111111112121212122211211222122222122221212212212121221212111212111122211111111111111111111", "positions_angstrom": [[7.304, 8.965, 12.17], [5.708, 7.534, 9.816], [6.332, 1.3, 5.474], [10.312, 0.764, 13.014], [5.314, 8.679, 8.681], [4.929, 1.329, 6.327], [2.314, 0.913, 14.228], [9.635, 3.461, 10.067], [8.038, 6.666, 17.431], [9.841, 3.925, 7.201], [4.271, 10.399, 12.836], [9.373, 0.664, 11.67], [10.333, 7.383, 9.854], [1.359, 10.039, 5.72], [8.41, 9.022, 7.668], [3.289, 8.158, 5.9], [5.456, 6.79, 6.697], [7.85, 0.065, 11.964], [3.045, 9.826, 7.913], [9.927, 9.384, 7.239], [4.517, 6.494, 10.272], [8.284, 3.799, 7.662], [2.046, 0.474, 11.672], [2.951, 8.523, 11.45], [10.483, 0.13, 6.365], [2.091, 7.809, 12.652], [7.74, 1.018, 6.248], [6.879, 6.454, 7.391], [4.402, 2.863, 6.407], [0.426, 1.409, 7.236], [3.042, 6.911, 13.562], [3.821, 6.833, 6.68], [3.861, 0.31, 5.637], [6.963, 3.845, 14.303], [4.436, 7.184, 15.655], [8.003, 7.577, 7.063], [0.567, 2.962, 7.627], [3.082, 6.84, 8.158], [1.345, 0.203, 13.124], [7.867, 2.301, 7.234], [8.279, 9.181, 9.26], [9.19, 0.723, 5.494], [6.716, 6.516, 9.011], [3.444, 5.372, 6.053], [4.472, 10.071, 8.686], [1.948, 3.514, 7.052], [4.923, 2.113, 13.732], [4.221, 0.052, 10.201], [2.856, 9.693, 6.283], [0.916, 6.819, 12.11], [9.23, 2.182, 11.025], [3.388, 5.803, 9.332], [6.178, 8.387, 11.113], [3.412, 6.126, 14.975], [8.104, 3.951, 9.254], [0.556, 2.949, 9.245], [3.469, 4.04, 7.003], [7.365, 4.247, 19.395], [7.447, 10.14, 7.03], [8.635, 8.125, 11.697], [3.412, 10.097, 11.52], [9.22, 7.683, 17.805], [0.566, 6.147, 10.684], [10.075, 4.844, 10.822], [3.98, 4.497, 8.508], [5.157, 0.792, 7.861], [1.967, 5.58, 10.074], [10.122, 10.054, 10.724], [4.014, 0.825, 14.27], [7.414, 4.981, 6.966], [9.4, 8.633, 10.353], [1.354, 9.078, 13.407], [7.345, 6.073, 20.524], [6.977, 6.977, 18.714], [9.645, 9.296, 18.929], [7.307, 7.082, 16.056], [9.528, 8.038, 20.701], [3.819, 2.603, 18.846], [2.102, 5.748, 15.785], [9.327, 10.302, 17.007], [5.558, 5.164, 20.644], [9.298, 5.454, 20.486], [2.346, 9.601, 24.518], [2.472, 0.107, 20.763], [2.344, 2.917, 22.992], [2.259, 3.992, 19.312], [5.843, 8.166, 22.998], [5.877, 8.971, 19.245], [4.094, 6.763, 22.512], [5.767, 2.636, 20.857], [9.346, 9.598, 24.523], [7.594, 9.285, 22.705], [2.343, 1.541, 24.465], [3.983, 10.379, 18.687], [7.673, 9.878, 19.167], [4.096, 0.252, 24.09], [5.911, 8.4, 15.439], [7.601, 1.188, 20.262], [2.344, 6.792, 24.468], [0.594, 9.285, 22.702], [0.597, 6.764, 22.511], [8.568, 2.106, 18.468], [0.594, 4.035, 22.7], [5.844, 2.918, 22.992], [7.595, 0.251, 24.091], [2.342, 4.35, 24.519], [7.593, 6.765, 22.512], [0.656, 5.203, 18.804], [4.093, 1.514, 22.508], [7.595, 5.501, 24.091], [0.597, 1.513, 22.507], [9.345, 2.917, 22.992], [6.074, 1.67, 18.702], [5.846, 4.346, 24.521], [5.877, 7.706, 20.871], [4.094, 5.501, 24.093], [7.596, 1.513, 22.508], [0.614, 1.368, 20.385], [0.595, 5.501, 24.09], [9.345, 6.788, 24.465], [9.44, 3.998, 19.017], [4.095, 4.035, 22.704], [3.988, 5.063, 18.817], [9.345, 8.167, 22.996], [0.67, 2.716, 18.864], [4.098, 9.288, 22.701], [9.344, 1.537, 24.461], [8.678, 5.172, 17.408], [2.346, 8.168, 22.995], [4.224, 1.266, 20.395], [0.595, 0.252, 24.088], [2.345, 7.975, 20.916], [4.01, 6.47, 20.414], [5.993, 9.385, 17.213], [5.844, 9.595, 24.526], [6.725, 1.515, 16.018], [9.345, 4.348, 24.519], [2.278, 5.44, 20.735], [5.091, 0.773, 17.099], [1.045, 7.998, 18.827], [0.516, 6.626, 20.331], [5.846, 1.535, 24.46], [7.595, 4.035, 22.702], [5.842, 6.786, 24.467], [4.013, 1.933, 15.891], [2.333, 2.693, 20.891], [4.651, 10.173, 15.275], [0.948, 10.426, 18.846], [5.528, 3.756, 19.008], [9.592, 2.532, 15.776], [5.778, 10.462, 20.675], [4.281, 4.753, 14.688], [6.808, 8.735, 13.657], [3.978, 7.951, 19.01], [5.742, 3.869, 17.101], [9.355, 2.726, 20.824], [9.46, 0.244, 20.491], [9.118, 4.857, 14.696], [0.668, 7.711, 16.052], [5.481, 3.382, 15.204], [8.53, 1.431, 16.718], [6.054, 2.524, 11.606], [2.439, 9.231, 19.412], [1.629, 3.231, 16.019]]}, "structure_after_r2SCAN": {"cell_angstrom": [10.5, 10.5, 30.0], "elements": "Si Si O O O Si O Si Si O O Si O O Si O O O O O O Si O O Si Si Si Si O O O Si O O O O Si O Si O O O O O Si O O O Si O O Si O Si O O Si O O O Si O Si O O O O O Si O Si O Hf O Hf O O O O O O O O O Hf Hf Hf Hf O O O O O O O Hf Hf Hf O O O O O Hf Hf O O O O Hf O Hf O O O Hf O Hf Hf O Hf O O Hf O O O O Hf Hf Hf O Hf O O O O O Hf O Hf O O O O O O O Ta O O O O O O O O Tl Tl Ta Ta Tl Ta Tl", "tags": "11010011101110000100101101000010011000100000001101111100010111110011101111111111112121212122211211222122222122221212212212121221212111212111122211111111111111111111", "positions_angstrom": [[7.267, 9.009, 12.175], [5.704, 7.536, 9.819], [6.332, 1.3, 5.474], [10.263, 0.81, 12.997], [5.314, 8.679, 8.681], [4.929, 1.329, 6.327], [2.235, 1.023, 14.189], [9.637, 3.474, 10.061], [7.92, 6.874, 17.439], [9.841, 3.925, 7.201], [4.215, 10.532, 12.826], [9.339, 0.684, 11.652], [10.301, 7.391, 9.858], [1.359, 10.039, 5.72], [8.41, 9.022, 7.668], [3.289, 8.158, 5.9], [5.456, 6.79, 6.697], [7.816, 0.099, 11.936], [3.045, 9.826, 7.913], [9.927, 9.384, 7.239], [4.509, 6.498, 10.27], [8.284, 3.799, 7.662], [1.999, 0.528, 11.634], [2.94, 8.591, 11.449], [10.483, 0.13, 6.365], [2.066, 7.886, 12.642], [7.74, 1.018, 6.248], [6.879, 6.454, 7.391], [4.402, 2.863, 6.407], [0.426, 1.409, 7.236], [3.009, 7.003, 13.566], [3.821, 6.833, 6.68], [3.861, 0.31, 5.637], [6.869, 3.962, 14.26], [4.345, 7.342, 15.679], [8.003, 7.577, 7.063], [0.567, 2.962, 7.627], [3.082, 6.84, 8.158], [1.3, 0.27, 13.09], [7.867, 2.301, 7.234], [8.279, 9.181, 9.26], [9.19, 0.723, 5.494], [6.716, 6.516, 9.011], [3.444, 5.372, 6.053], [4.472, 10.071, 8.686], [1.948, 3.514, 7.052], [4.82, 2.264, 13.715], [4.21, 0.074, 10.187], [2.856, 9.693, 6.283], [0.918, 6.864, 12.091], [9.22, 2.196, 11.0], [3.382, 5.804, 9.333], [6.169, 8.39, 11.112], [3.337, 6.263, 15.007], [8.104, 3.951, 9.254], [0.556, 2.949, 9.245], [3.469, 4.04, 7.003], [7.235, 4.445, 19.391], [7.447, 10.14, 7.03], [8.605, 8.16, 11.724], [3.384, 10.174, 11.511], [9.105, 7.889, 17.8], [0.559, 6.169, 10.683], [10.079, 4.856, 10.815], [3.98, 4.497, 8.508], [5.157, 0.792, 7.861], [1.953, 5.595, 10.06], [10.1, 10.064, 10.727], [3.926, 0.969, 14.252], [7.414, 4.981, 6.966], [9.377, 8.641, 10.375], [1.316, 9.149, 13.383], [7.214, 6.266, 20.532], [6.864, 7.175, 18.716], [9.512, 9.521, 18.917], [7.2, 7.269, 16.053], [9.385, 8.25, 20.682], [3.679, 2.823, 18.852], [2.021, 5.899, 15.81], [9.214, 10.5, 16.986], [5.42, 5.362, 20.642], [9.167, 5.664, 20.473], [2.202, 9.814, 24.507], [2.335, 0.315, 20.768], [2.2, 3.13, 22.981], [2.125, 4.219, 19.314], [5.699, 8.379, 22.987], [5.77, 9.168, 19.257], [3.95, 6.976, 22.501], [5.626, 2.842, 20.835], [9.201, 9.811, 24.511], [7.45, 9.498, 22.694], [2.199, 1.754, 24.454], [3.825, 10.608, 18.666], [7.538, 10.112, 19.145], [3.952, 0.465, 24.078], [5.8, 8.571, 15.443], [7.466, 1.402, 20.25], [2.2, 7.005, 24.456], [0.45, 9.498, 22.691], [0.453, 6.977, 22.5], [8.441, 2.322, 18.44], [0.45, 4.248, 22.688], [5.7, 3.131, 22.981], [7.451, 0.464, 24.08], [2.198, 4.563, 24.508], [7.448, 6.978, 22.5], [0.526, 5.432, 18.794], [3.949, 1.727, 22.497], [7.451, 5.714, 24.08], [0.453, 1.726, 22.495], [9.2, 3.13, 22.981], [5.936, 1.877, 18.68], [5.702, 4.559, 24.51], [5.748, 7.903, 20.862], [3.95, 5.714, 24.082], [7.452, 1.726, 22.496], [0.464, 1.592, 20.376], [0.451, 5.714, 24.079], [9.201, 7.001, 24.454], [9.31, 4.215, 19.0], [3.951, 4.248, 22.693], [3.864, 5.28, 18.805], [9.2, 8.38, 22.985], [0.54, 2.939, 18.847], [3.953, 9.501, 22.69], [9.2, 1.75, 24.45], [8.549, 5.375, 17.398], [2.201, 8.381, 22.984], [4.082, 1.478, 20.389], [0.451, 0.465, 24.077], [2.202, 8.19, 20.902], [3.882, 6.678, 20.406], [5.864, 9.562, 17.214], [5.7, 9.808, 24.515], [6.605, 1.692, 16.001], [9.201, 4.561, 24.508], [2.144, 5.66, 20.725], [4.971, 0.944, 17.102], [0.912, 8.223, 18.815], [0.375, 6.844, 20.317], [5.701, 1.748, 24.448], [7.451, 4.248, 22.691], [5.698, 7.0, 24.456], [3.899, 2.075, 15.86], [2.186, 2.906, 20.878], [4.557, 10.324, 15.263], [0.805, 10.654, 18.854], [5.396, 3.966, 18.999], [9.443, 2.722, 15.732], [5.629, 10.669, 20.657], [4.202, 4.897, 14.702], [6.736, 8.84, 13.656], [3.854, 8.178, 19.022], [5.62, 4.037, 17.08], [9.214, 2.934, 20.804], [9.317, 0.456, 20.483], [8.955, 5.082, 14.735], [0.571, 7.87, 16.073], [5.391, 3.516, 15.2], [8.41, 1.624, 16.704], [6.192, 2.768, 11.795], [2.306, 9.453, 19.415], [1.506, 3.366, 15.943]]}, "run_times": ["melt and quench of 2 cells with the learned potential PET-MAD, 64 runs (164 atoms): 2,117 to 5,622 s each on 4 vCPUs (AMD EPYC, Intel Xeon).", "r²SCAN relaxation, 128 runs (164 atoms): 115 to 777 s each on 16 vCPUs (AMD EPYC, Intel Xeon).", "HSE06 single point, 4 runs (164 atoms): 643 to 810 s each on 16 vCPUs (AMD EPYC)."]}